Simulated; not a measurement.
{"formula": "Li2ZnSiO4", "space_group": "Pmn2_1", "property": "Raman spectrum", "method": {"name": "harmonic modes at Γ, from force constants, Born charges and Raman tensors by perturbation theory in r²SCAN, with Placzek's formula for a powder's areas at 532 nm and 300 K, off resonance", "program": "The DFT code, with our own scripts for the modes, their symmetries and their areas", "known_error": "In our tests on 40 insulators, half of 110 measured Raman lines were met within 1.4%, and nine in ten within 7%; the line of largest area was the one that is measured strongest in 8 of 10 crystals (whose spectra we took from memory), and no efficiency was set against a measured one."}, "notes": ["Strongest means of largest area. Widths aren't calculated, and a narrow line may stand taller.", "Only a few kinds of bond are examined in naming a mode's motion, so it may also stretch others.", "Stability away from Γ wasn't calculated.", "The remaining notes are on the crystal's structure and ground state.", "The gap in r²SCAN is typically 20 to 30% too narrow, by our tests."], "caution": "Some of these results are doubtful; see the notes after them.", "values": {"lines_allowed_by_symmetry": 45, "strongest_line_cm-1": 824, "strongest_line_percent_of_area": 25, "strongest_line_efficiency_1e-9_per_cm_per_sr": 23, "total_efficiency_1e-9_per_cm_per_sr": 93, "lines": [{"frequency_cm-1": 112, "symmetry": "A2", "area_percent_of_strongest": 24, "kinetic_energy_and_motion": "Zn 72%, O 19%"}, {"frequency_cm-1": 135, "symmetry": "A1", "area_percent_of_strongest": 13, "kinetic_energy_and_motion": "Zn 84%"}, {"frequency_cm-1": 148, "symmetry": "B2", "area_percent_of_strongest": "<1", "kinetic_energy_and_motion": "Zn 84%"}, {"frequency_cm-1": 198, "symmetry": "A2", "area_percent_of_strongest": 3, "kinetic_energy_and_motion": "O 77%, Li 23%; turns SiO₄ groups"}, {"frequency_cm-1": 201, "symmetry": "B1", "area_percent_of_strongest": 1, "kinetic_energy_and_motion": "O 44%, Zn 42%"}, {"frequency_cm-1": 204, "symmetry": "A1", "area_percent_of_strongest": 2, "kinetic_energy_and_motion": "O 52%, Si 25%, Zn 16%; shifts SiO₄ groups"}, {"frequency_cm-1": 211, "symmetry": "B2", "area_percent_of_strongest": "<1", "kinetic_energy_and_motion": "Zn 43%, O 36%, Si 17%"}, {"frequency_cm-1": 237, "symmetry": "A1", "area_percent_of_strongest": 5, "kinetic_energy_and_motion": "Zn 45%, O 28%, Si 21%"}, {"frequency_cm-1": 262, "symmetry": "B2", "area_percent_of_strongest": 6, "kinetic_energy_and_motion": "O 43%, Si 31%, Zn 18%; shifts SiO₄ groups"}, {"frequency_cm-1": 282, "symmetry": "A2", "area_percent_of_strongest": 4, "kinetic_energy_and_motion": "O 65%, Si 28%; shifts SiO₄ groups"}, {"frequency_cm-1": 314, "symmetry": "B1", "area_percent_of_strongest": "<1", "kinetic_energy_and_motion": "O 87%; turns SiO₄ groups"}, {"frequency_cm-1": 325, "symmetry": "A2", "area_percent_of_strongest": 1, "kinetic_energy_and_motion": "O 56%, Li 43%"}, {"frequency_cm-1": 368, "symmetry": "B2", "area_percent_of_strongest": 4, "kinetic_energy_and_motion": "O 85%; turns SiO₄ groups"}, {"frequency_cm-1": 370, "symmetry": "A1", "area_percent_of_strongest": 70, "kinetic_energy_and_motion": "O 77%; turns SiO₄ groups"}, {"frequency_cm-1": 373, "symmetry": "B1", "area_percent_of_strongest": "<1", "kinetic_energy_and_motion": "O 56%, Li 41%"}, {"frequency_cm-1": 397, "symmetry": "A2", "area_percent_of_strongest": 4, "kinetic_energy_and_motion": "Li 73%, O 23%"}, {"frequency_cm-1": 411, "symmetry": "B1", "area_percent_of_strongest": 5, "kinetic_energy_and_motion": "O 59%, Li 17%, Zn 16%; stretches Zn–O"}, {"frequency_cm-1": 417, "symmetry": "A2", "area_percent_of_strongest": 7, "kinetic_energy_and_motion": "O 72%, Zn 19%; turns SiO₄ groups"}, {"frequency_cm-1": 418, "symmetry": "A1", "area_percent_of_strongest": 6, "kinetic_energy_and_motion": "Li 85%"}, {"frequency_cm-1": 418, "symmetry": "B1", "area_percent_of_strongest": 3, "kinetic_energy_and_motion": "Li 63%, O 25%"}, {"frequency_cm-1": 432, "symmetry": "B1", "area_percent_of_strongest": 4, "kinetic_energy_and_motion": "Li 59%, O 40%"}, {"frequency_cm-1": 437, "symmetry": "B2", "area_percent_of_strongest": "<1", "kinetic_energy_and_motion": "Li 67%, O 30%"}, {"frequency_cm-1": 456, "symmetry": "A2", "area_percent_of_strongest": "<1", "kinetic_energy_and_motion": "Li 78%, O 17%"}, {"frequency_cm-1": 463, "symmetry": "B2", "area_percent_of_strongest": 8, "kinetic_energy_and_motion": "Li 62%, O 35%"}, {"frequency_cm-1": 464, "symmetry": "A2", "area_percent_of_strongest": 2, "kinetic_energy_and_motion": "Li 54%, O 46%"}, {"frequency_cm-1": 467, "symmetry": "A1", "area_percent_of_strongest": 15, "kinetic_energy_and_motion": "Li 61%, O 37%"}, {"frequency_cm-1": 478, "symmetry": "A1", "area_percent_of_strongest": 8, "kinetic_energy_and_motion": "O 48%, Li 48%"}, {"frequency_cm-1": 498, "symmetry": "A1", "area_percent_of_strongest": 43, "kinetic_energy_and_motion": "Li 53%, O 46%"}, {"frequency_cm-1": 501, "symmetry": "B1", "area_percent_of_strongest": 2, "kinetic_energy_and_motion": "Li 52%, O 46%"}, {"frequency_cm-1": 503, "symmetry": "B2", "area_percent_of_strongest": 2, "kinetic_energy_and_motion": "Li 74%, O 26%"}, {"frequency_cm-1": 516, "symmetry": "B1", "area_percent_of_strongest": "<1", "kinetic_energy_and_motion": "O 51%, Li 35%; bends SiO₄ groups"}, {"frequency_cm-1": 528, "symmetry": "A1", "area_percent_of_strongest": 1, "kinetic_energy_and_motion": "O 64%, Si 24%; bends SiO₄ groups"}, {"frequency_cm-1": 533, "symmetry": "B2", "area_percent_of_strongest": "<1", "kinetic_energy_and_motion": "Li 48%, O 46%"}, {"frequency_cm-1": 541, "symmetry": "B2", "area_percent_of_strongest": "<1", "kinetic_energy_and_motion": "O 73%; bends SiO₄ groups"}, {"frequency_cm-1": 558, "symmetry": "A2", "area_percent_of_strongest": "<1", "kinetic_energy_and_motion": "O 71%, Li 20%; bends SiO₄ groups"}, {"frequency_cm-1": 583, "symmetry": "B2", "area_percent_of_strongest": "<1", "kinetic_energy_and_motion": "O 67%, Si 19%; bends SiO₄ groups"}, {"frequency_cm-1": 603, "symmetry": "A1", "area_percent_of_strongest": 18, "kinetic_energy_and_motion": "O 72%, Li 16%; bends SiO₄ groups"}, {"frequency_cm-1": 824, "symmetry": "A1", "area_percent_of_strongest": 100, "kinetic_energy_and_motion": "O 100%; stretches Si–O symmetrically"}, {"frequency_cm-1": 836, "symmetry": "B2", "area_percent_of_strongest": "<1", "kinetic_energy_and_motion": "O 96%; stretches Si–O symmetrically"}, {"frequency_cm-1": 870, "symmetry": "B1", "area_percent_of_strongest": 2, "kinetic_energy_and_motion": "O 56%, Si 44%; stretches Si–O antisymmetrically"}, {"frequency_cm-1": 880, "symmetry": "A1", "area_percent_of_strongest": 11, "kinetic_energy_and_motion": "O 57%, Si 43%; stretches Si–O antisymmetrically"}, {"frequency_cm-1": 892, "symmetry": "A1", "area_percent_of_strongest": 12, "kinetic_energy_and_motion": "O 58%, Si 42%; stretches Si–O antisymmetrically"}, {"frequency_cm-1": 897, "symmetry": "A2", "area_percent_of_strongest": 5, "kinetic_energy_and_motion": "O 53%, Si 47%; stretches Si–O antisymmetrically"}, {"frequency_cm-1": 899, "symmetry": "B2", "area_percent_of_strongest": 3, "kinetic_energy_and_motion": "O 56%, Si 44%; stretches Si–O antisymmetrically"}, {"frequency_cm-1": 926, "symmetry": "B2", "area_percent_of_strongest": 2, "kinetic_energy_and_motion": "O 58%, Si 41%; stretches Si–O antisymmetrically"}], "optical_modes_by_where_symmetry_allows_them": {"Raman": "10A2", "Raman and infrared": "13A1 + 9B1 + 13B2"}, "mean_electronic_permittivity": 2.86}, "structure": {"cell": {"a": 6.073, "b": 5.366, "c": 4.938}, "sites": [["Li", "4b", 0.2485, 0.1672, 0], ["Zn", "2a", 0, 0.3391, 0.4978], ["Si", "2a", 0, 0.6723, 0.9934], ["O", "2a", 0, 0.3826, 0.0996], ["O", "2a", 0, 0.6738, 0.6625], ["O", "4b", 0.22, 0.8187, 0.1031]], "relaxed_in": "r²SCAN", "starting_structure": "a calculated one from the Materials Cloud three-dimensional crystals database, as copied in the data set Massive Atomic Diversity"}, "ground_state": {"method": "r²SCAN", "program": "dft", "energy_above_hull_meV_per_atom": 0, "magnetic_order": "none"}, "notes_on_the_results": {"notes": ["The line at 370 cm⁻¹ is 70% as strong as the strongest, so the calculation's error could make them change places.", "In the vibration at 824 cm⁻¹, with the largest move of an atom taken as 0.1 Å, the first-order changes of length include +0.08 to +0.11 Å for Si–O (1.63 to 1.64 Å long), −0.05 to −0.03 Å for Li–O (1.92 to 1.97 Å long, and changing most at 1.96) and −0.05 to −0.04 Å for Zn–O (1.97 to 1.98 Å long).", "For the three strongest lines, the sites with at least 15% of the kinetic energy are: O3 (46%), O1 (31%) and O2 (23%) in the A1 line at 824 cm⁻¹; O2 (45%) and O3 (22%) in the A1 line at 370 cm⁻¹; Li (53%) and O3 (36%) in the A1 line at 498 cm⁻¹. An element's sites are numbered in the structure's order.", "Polar modes are given at their transverse frequencies, with only the Raman area that is scattered within about 15 cm⁻¹ of those. Their longitudinal and oblique waves scatter at other frequencies, up to 993 cm⁻¹, and are left out of the lines, the total and the shares."]}, "run_times": {"this_property": ["r²SCAN DFPT Γ-point phonons, permittivity and Born charges with their ground state (16 atoms, 72 k-points, further k-points of its own for the field's response): 37 s on 16 vCPUs (AMD EPYC).", "r²SCAN DFPT Raman tensors and χ⁽²⁾ with their ground state (16 atoms, 36 k-points, 80-point k-mesh for the density and further k-points of its own for the field's response): 44 s on 16 vCPUs (AMD EPYC).", "Together these used 22 vCPU-minutes."]}}